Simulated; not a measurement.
{"formula": "Sr3Cr2O8", "space_group": "C2", "property": "the electronic permittivity and Born charges in a chosen functional, on the same structure", "method": {"name": "the electrons' response, starting from the crystal as relaxed in r²SCAN+U (U = 1 eV on Cr)", "program": "our DFT code", "settings": {"functional": "hse06"}, "run_in": "HSE06", "as_run": ["Our DFT code calculated the response to a field by perturbation theory in HSE06, on the structure from r²SCAN+U, in its magnetic order."], "by_quantity": ["birefringence: HSE06, on the structure from r²SCAN+U, of the electrons alone, at long wavelengths; in size", "electronic permittivity: HSE06, on the structure from r²SCAN+U", "refractive index: HSE06, on the structure from r²SCAN+U, of the electrons alone, at long wavelengths"], "in_general": "Perturbation theory in the chosen functional, with no U, gives the electrons' response to a uniform field, with local fields and exchange and correlation. The structure and magnetic order stay the ground state's, so a difference between functionals is the electrons' alone. Against about 20 crystals' measurements, the mean permittivity in PBEsol was typically 10% high, in r²SCAN 4% high and in HSE06 2% off, more at narrow gaps. Our DFT code, or in a repeat VASP, gives the permittivity and the Born charges, and our own scripts impose the crystal's symmetry and the charges' sum rule, and take square roots for the indices."}, "structure": {"cell": {"a": 9.632, "b": 5.56, "c": 7.44, "beta": 115.4}, "sites": [["Sr", "2a", 0, 0, 0], ["Sr", "4c", 0.203, 0.9638, 0.6097], ["Cr", "4c", 0.0943, 0.4646, 0.783], ["O", "4c", 0.0129, 0.718, 0.2978], ["O", "4c", 0.0219, 0.2218, 0.3136], ["O", "4c", 0.175, 0.4201, 0.0302], ["O", "4c", 0.2312, 0.4673, 0.6955]], "relaxed_in": "r²SCAN+U (U = 1 eV on Cr)", "starting_structure": "a measured one from the Crystallography Open Database"}, "values": {"electronic_permittivity_in_HSE06": 3.68, "refractive_index_in_HSE06": 1.918, "birefringence_in_HSE06": 0.014}, "notes_on_the_results": {"notes": ["Our DFT code calculated the response to a field by perturbation theory in HSE06, on the structure from r²SCAN+U, in its magnetic order.", "Electronic permittivity ε∞, with the ions held: 3.66 along b, and from 3.66 to 3.72 in the plane of a and c, with a mean of 3.68. Well below the gap and above the vibrations, the mean gives a refractive index of 1.918, and the birefringence is 0.014.", "Born charges in e, as means over directions, with their range over an element's sites: Sr +2.55 to +2.90, Cr +3.61, O −2.00 to −1.86."]}, "run_times": {"this_calculation": ["Our DFT code, HSE06 single point (13 atoms, 48 k-points, spin-polarised): 2.8 min on 16 vCPUs (Intel Xeon).", "Our DFT code, HSE06 DFPT permittivity and Born charges with their ground state (13 atoms, 48 k-points, 4×4×4 k-mesh for the field's response in a reduced basis, 384-point k-mesh for the sum of the electric susceptibility, 18-point k-mesh for the exact exchange in that response, spin-polarised): 48 min on 32 vCPUs (AMD EPYC).", "Together these used 26 vCPU-hours."]}}